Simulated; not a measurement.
{"formula": "AgZnGaSe3", "space_group": "Cm", "property": "Seebeck coefficient against doping and temperature", "of": {"carriers": "holes"}, "method": {"name": "Boltzmann equation at a constant relaxation time, on HSE06's bands with spin–orbit coupling, as our own script fitted them to its levels and r²SCAN's", "program": "The DFT code and BoltzTraP2 26.3.1", "known_error": "In our tests on 16 doped crystals with gaps under 1 eV in r²SCAN, it missed 66 measured coefficients by 20 μV/K in the median, and nine in ten by under 70."}, "notes": ["BoltzTraP2 interpolated the bands from 481 k-points that symmetry leaves distinct, and misses further points near the edges by about 1 meV.", "Each mass is that of one parabolic band with as many holes and the same conductivity or Seebeck coefficient.", "While one sign of carrier conducts, the coefficient depends on how the relaxation time changes with energy, and not on its length. The second set of values has scattering in proportion to the density of states, which in doped crystals missed measurements by more, nearly always falling short, and sometimes had the wrong sign.", "The highest power factor is sought among the dopings of 10¹⁷ to 10²¹ per cm³ that give the coefficient the carriers' own sign, and leave the Fermi level within 0.5 eV of the gap.", "Doping only moves the Fermi level in the static crystal's bands, which is crude at 10²¹ per cm³. Phonon drag and polarons are left out, and whether the crystal can be so doped or so heated isn't calculated.", "The remaining notes are on the crystal's structure and ground state.", "r²SCAN+rVV10 puts Cu's and Ag's filled d levels too high, so such a compound's gap is typically 0.6 to 1.1 eV too narrow, and can close."], "caution": "Some of these results are doubtful; see the notes after them.", "values": {"net_doping_per_cm3": [1e+18, 1e+19, 1e+20, 1e+21], "seebeck_coefficient_microvolt_per_K": {"300 K": [573, 375, 178, 31], "600 K": [634, 436, 238, 64], "900 K": [664, 473, 276, 91]}, "seebeck_coefficient_with_scattering_by_density_of_states_microvolt_per_K": {"300 K": [552, 355, 164, 11], "600 K": [614, 416, 218, 37], "900 K": [416, 447, 251, 66]}, "seebeck_coefficient_by_axis_microvolt_per_K": {"best conducting": {"300 K": [573, 375, 178, 32], "600 K": [635, 437, 239, 67], "900 K": [670, 475, 278, 95]}, "second": {"300 K": [574, 375, 177, 22], "600 K": [629, 431, 232, 40], "900 K": [639, 459, 260, 58]}, "third": {"300 K": [562, 366, 181, 30], "600 K": [641, 443, 247, 56], "900 K": [519, 482, 286, 107]}}, "conductivity_over_relaxation_time_1e18_per_ohm_m_s": {"300 K": [0.041, 0.41, 4.1, 32], "600 K": [0.039, 0.39, 3.8, 30], "900 K": [0.035, 0.35, 3.5, 28]}, "conductivity_over_relaxation_time_by_axis_1e18_per_ohm_m_s": {"best conducting": {"300 K": [0.11, 1.1, 11, 83], "600 K": [0.099, 0.99, 9.8, 79], "900 K": [0.091, 0.91, 9.0, 75]}, "second": {"300 K": [0.017, 0.17, 1.7, 12], "600 K": [0.015, 0.15, 1.5, 11], "900 K": [0.014, 0.13, 1.3, 9.2]}, "third": {"300 K": [0.0015, 0.015, 0.14, 1.4], "600 K": [0.0014, 0.014, 0.14, 1.2], "900 K": [0.0015, 0.013, 0.13, 1.1]}}, "undoped_seebeck_coefficient_microvolt_per_K": {"900 K": -405}, "undoped_seebeck_coefficient_with_scattering_by_density_of_states_microvolt_per_K": {"900 K": -608}, "undoped_seebeck_coefficient_by_axis_microvolt_per_K": {"best conducting": {"900 K": -176}, "second": {"900 K": -571}, "third": {"900 K": -648}}, "undoped_conductivity_over_relaxation_time_1e18_per_ohm_m_s": {"900 K": 0.0064}, "undoped_conductivity_over_relaxation_time_by_axis_1e18_per_ohm_m_s": {"best conducting": {"900 K": 0.009}, "second": {"900 K": 0.0055}, "third": {"900 K": 0.0047}}, "undoped_carriers_of_each_sign_per_cm3": {"900 K": 3e+16}, "fermi_level_below_the_valence_band_top_eV": {"300 K": [-0.11, -0.05, 0.02, 0.21], "600 K": [-0.27, -0.15, -0.02, 0.2], "900 K": [-0.45, -0.27, -0.08, 0.19]}, "conductivity_mass_in_electron_masses": {"300 K": [0.68, 0.68, 0.68, 0.88], "600 K": [0.73, 0.73, 0.74, 0.92], "900 K": [0.8, 0.8, 0.81, 0.99]}, "seebeck_mass_in_electron_masses": {"300 K": [1.9, 1.8, 1.7, 1.0], "600 K": [1.5, 1.5, 1.4, 1.1], "900 K": [1.3, 1.3, 1.3, 1.1]}, "highest_power_factor_over_relaxation_time_1e10_W_per_m_K2_s": {"300 K": 13, "600 K": 24, "900 K": 33}, "doping_at_that_power_factor_per_cm3": {"300 K": 1e+20, "600 K": 2e+20, "900 K": 3e+20}, "seebeck_coefficient_at_that_power_factor_microvolt_per_K": {"300 K": 168, "600 K": 174, "900 K": 176}, "gap_of_these_bands_eV": 1.14}, "structure": {"cell": {"a": 13.524, "b": 3.984, "c": 5.9, "beta": 116.03}, "sites": [["Ag", "2a", 0, 0, 0], ["Zn", "2a", 0.3318, 0, 0.345], ["Ga", "2a", 0.6635, 0, 0.6589], ["Se", "2a", 0.1752, 0, 0.9169], ["Se", "2a", 0.4972, 0, 0.2873], ["Se", "2a", 0.8212, 0, 0.5713]], "relaxed_in": "r²SCAN+rVV10", "starting_structure": "a calculated one, made by putting other elements into a structure from the Materials Project or the Crystallography Open Database and relaxing it with the learned potential PET-OMat"}, "ground_state": {"method": "r²SCAN+rVV10", "program": "dft", "energy_above_hull_meV_per_atom": 21, "magnetic_order": "none"}, "notes_on_the_results": {"notes": ["The bands are r²SCAN's, corrected by a fit to HSE06's own levels at 45 k-points. Near the edges the fit misses a point that is left out of it by about 1 meV, on average.", "The bands have a gap of 1.14 eV, against a gap of 0.58 eV in r²SCAN with spin–orbit coupling.", "Within 0.3 eV of their top, the valence bands have maxima at the zone-boundary point k = (1, 0, 0) (one valley). Here k is in the reciprocal axes of the conventional cell. Valleys with a barrier of under 15 meV between them count as one.", "At 900 K and light doping, the undoped crystal's own electrons and holes shrink the second set's values, which then hang on the gap.", "The undoped values hang on the gap, and the coefficient above all on the assumption that electrons and holes have the same relaxation time. At 900 K they hold only for a perfect crystal, since a real one's defects can outnumber so few carriers. At 300 and 600 K the gap is too wide for the sums to give them.", "The values without an axis are for grains of all orientations side by side. In so low a symmetry the axes are the conductivity's principal ones, which are found anew at each doping and temperature. It can conduct under 5% as well along the third as it does at best, so the coefficient there is of little use, and a few carriers of the other sign can set it."]}, "run_times": {"this_property": ["r²SCAN single point, 2 runs (6 atoms): 28 s (64 k-points) and 31 s (315 k-points) on 4 vCPUs (Intel Xeon).", "r²SCAN single point with band energies, 2 runs (6 atoms, 160 k-points): 16 s (bands at 10 k-points) and 19 s (bands at 283 k-points) on 4 vCPUs.", "r²SCAN+SOC single point with band energies, 6 runs (6 atoms, 135 k-points): from 16 s (bands at 85 k-points) to 31 s (bands at 13 k-points) on 16 vCPUs, summing to 2.3 min.", "Gaussian-process model of a hybrid's correction to the bands, 3 runs: 2 s each on 4 vCPUs (AMD EPYC), summing to 6 s.", "HSE06+SOC single point with band energies, 2 runs (6 atoms, 36 k-points, light settings): 78 s (bands at 18 k-points) and 2.5 min (bands at 14 k-points) on 16 vCPUs (AMD EPYC).", "BoltzTraP2, band interpolation and Boltzmann transport (6 atoms, 8 bands, 481 irreducible k-points): 10 s on 4 vCPUs (AMD EPYC).", "BoltzTraP2, band interpolation and search for valleys (6 atoms, 8 bands, 481 irreducible k-points): 8 s on 4 vCPUs (AMD EPYC).", "Together these used 1.8 vCPU-hours."]}}